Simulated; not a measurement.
{"formula": "Mg2MoPt9", "space_group": "P4/mmm", "property": "relaxed structure and formation energy", "method": {"name": "r²SCAN", "program": "our DFT code", "known_error": "On alloys and other crystals with few anions or none in our tests, it missed measured formation enthalpies by 0.05 eV per atom and volumes by 1.5% on average. Its competing phases and elements may have used any of our builds. Put on one zero, their energies agreed within 0.13 meV per atom in nine of ten, but about one magnetic run in fifty ended in another state."}, "notes": ["A learned potential took the relaxation's first steps, and DFT finished it. No distortion of lower symmetry was looked for, except any that an order of spins or orbitals brings, so the crystal may be unstable against one.", "The values with spin–orbit coupling rest on a further run, with no atom moved and the spins started along c. All the others leave it out. In our tests on six compounds, our DFT code and VASP differed by 0.01 eV per atom on average in the coupling's effect on the formation energy.", "The hull is built from a list of measured and predicted phases of these elements, in the same method. Most of those were relaxed by a learned potential and then loosely by DFT, which in a few left the potential's cell as it was.", "In our tests the cohesive energies of 22 transition metals missed by 0.4 eV per atom on average, and a compound carries its elements' errors in proportion.", "The states at the Fermi level are averaged over about 0.1 eV.", "A label such as Pt1 counts that element's sites, in the structure's order.", "The formation energy is relative to hcp Mg, bcc Mo and fcc Pt.", "Our list of phases has no other structure of this formula, so none was compared."], "caution": "Some of these results are doubtful; see the notes after them.", "values": {"formation_energy_eV_per_atom": -0.536, "energy_above_hull_meV_per_atom": 0, "cohesive_energy_eV_per_atom": 5.55, "band_gap_eV": 0.0, "states_at_fermi_level_per_eV_per_atom": 0.7, "unenhanced_sommerfeld_coefficient_mJ_per_K2_per_mol_of_atoms": 1.64, "density_g_per_cm3": 17.33, "volume_Å3_per_atom": 15.17, "magnetic_order": "ferromagnetic", "kind_of_order_is_decided_in_this_method": false, "net_moment_μB_per_formula_unit": 0.32, "formation_energy_with_spin_orbit_eV_per_atom": -0.513, "band_gap_with_spin_orbit_eV": 0.0, "states_at_fermi_level_with_spin_orbit_per_eV_per_atom": 0.72, "dimensions_of_bonding": 3, "is_polar": false, "nearest_neighbours_Å": {"Mg–Pt": 2.74, "Mo–Pt": 2.75, "Pt–Pt": 2.75}, "neighbours": {"Mg": "12 Pt (4 at 2.74, 4 at 2.78 and 4 at 2.85 Å) [cuboctahedron]", "Mo": "12 Pt (8 at 2.75 and 4 at 2.78 Å) [cuboctahedron]", "Pt1": "8 Pt at 2.75 Å and 4 Mo at 2.78 Å [cuboctahedron]", "Pt2": "4 Mg at 2.74 Å and 8 Pt at 2.78 Å [cuboctahedron]", "Pt3": "4 Mg at 2.78 Å and 8 Pt (4 at 2.78 and 4 at 2.81 Å) [cuboctahedron]", "Pt4": "2 Mo at 2.75 Å, 8 Pt (2 at 2.75, 4 at 2.78 and 2 at 2.81 Å) and 2 Mg at 2.85 Å [cuboctahedron]"}, "shortest_distances_of_other_pairs_Å": {"Mg–Mg": 3.82, "Mo–Mo": 3.93, "Mg–Mo": 3.99}, "lowest_mixture_of_other_formulas": [{"formula": "Mg3MoPt12", "space_group": "P4/mmm", "share_of_atoms": 0.667, "formation_energy_eV_per_atom": -0.555, "structure_is_from": "Alexandria"}, {"formula": "MgMoPt6", "space_group": "P4/mmm", "share_of_atoms": 0.333, "formation_energy_eV_per_atom": -0.479, "structure_is_from": "OQMD"}], "energy_above_that_mixture_meV_per_atom": -6}, "structure": {"cell": {"a": 3.929, "c": 11.79}, "sites": [["Mg", "2g", 0, 0, 0.338], ["Mo", "1a", 0, 0, 0], ["Pt", "1c", 0.5, 0.5, 0], ["Pt", "2e", 0, 0.5, 0.5], ["Pt", "2h", 0.5, 0.5, 0.3329], ["Pt", "4i", 0, 0.5, 0.163]], "relaxed_in": "r²SCAN", "before_relaxation": {"source": "a calculated one from the Alexandria database", "space_group": "P4/mmm", "cell": {"a": 3.96, "c": 11.887}, "sites": [["Mg", "2g", 0, 0, 0.3374], ["Mo", "1a", 0, 0, 0], ["Pt", "1c", 0.5, 0.5, 0], ["Pt", "2e", 0, 0.5, 0.5], ["Pt", "2h", 0.5, 0.5, 0.3326], ["Pt", "4i", 0, 0.5, 0.1628]]}}, "notes_on_the_results": {"notes": ["The relaxed crystal is itself among the listed phases, one from Alexandria.", "The magnetic order is undecided, since the lowest states are too close to rank with confidence. DFT often gives a metal weak moments that the real one lacks, so this one's may not be real."]}, "run_times": {"relaxation_and_ground_state": ["The learned potential PET-MAD, first guess at the structure, which DFT may not use (12 atoms): 10 s on 4 vCPUs (Intel Xeon).", "Our DFT code, r²SCAN single point, 10 runs: from 10 s (12 atoms, 243 k-points, light settings) to 54 s (24 atoms, 100 k-points, spin-polarised, light settings) on 4 vCPUs, summing to 5.8 min.", "Our DFT code, r²SCAN single point (24 atoms, 324 k-points, spin-polarised): 4 s on one H100 GPU.", "Our DFT code, r²SCAN single point (12 atoms, 648 k-points, spin-polarised): 24 s on 16 vCPUs (Intel Xeon).", "Our DFT code, r²SCAN relaxation, 2 runs (12 atoms, 196 k-points, spin-polarised, 5 steps): 31 to 79 s each on 4 vCPUs (Intel Xeon).", "Our DFT code, r²SCAN single point (24 atoms, 128 k-points, spin-polarised, light settings): 1.7 min on 4 vCPUs (AMD EPYC).", "Our DFT code, r²SCAN single point (24 atoms, 128 k-points, spin-polarised, light settings): 12 s on one H100 GPU.", "Our DFT code, r²SCAN single point with band energies (12 atoms, 648 k-points, bands at 126 k-points, spin-polarised): 19 s on 16 vCPUs (AMD EPYC).", "Our DFT code, r²SCAN single point with density of states (12 atoms, 128 k-points, 1,024-point k-mesh for the density of states, spin-polarised): 4 s on one H100 GPU.", "Our DFT code, r²SCAN+SOC single point with density of states (12 atoms, 128 k-points, 1,024-point k-mesh for the density of states): 3.4 min on 16 vCPUs (Intel Xeon).", "Together these used 1.7 vCPU-hours and 20 s of an H100."]}}